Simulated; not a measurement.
{"formula": "Sc2Co2Sn2C", "space_group": "C2/m", "property": "magnetic moments under pressure", "method": {"name": "r²SCAN, from cells of slightly less and more volume with the shape and atoms relaxed, at 0 K", "program": "dft", "known_error": "In our tests of r²SCAN on three strongly magnetic metals, the net moment's fall with pressure was within 12% of the measured one in two of them, but three times too small in YFe₂, and in 29 crystals whose d ln m/d ln V was 1 or more, another meta-GGA found no magnetic order in half, and typically differed by a factor of two in the rest."}, "notes": ["The values leave out spin–orbit coupling.", "The remaining notes are on the crystal's structure and ground state.", "r²SCAN puts the magnetic metals Cr, Fe and Co too low in energy beside many of their compounds, so one that has been made can seem unstable, most of all where that element is among its competing phases. r²SCAN puts grey tin, the reference for Sn, about 0.1 eV per atom too far below white tin, the metal (against the real difference in Mehl et al., arXiv:2010.07168). So a metal's formation energy can be about 0.1 eV too high for each Sn atom, as our fit to measured intermetallics also finds, with a wide scatter. That changes its energy above the hull only where elemental Sn is a competing phase.", "r²SCAN can give a metal moments that are too large, or that the real one lacks, and can choose the wrong order."], "structure": {"cell": {"a": 10.921, "b": 3.561, "c": 7.174, "beta": 123.3}, "sites": [["Sc", "4i", 0.4588, 0, 0.7553], ["Co", "4i", 0.1773, 0, 0.0448], ["Sn", "4i", 0.1609, 0, 0.6696], ["C", "2a", 0, 0, 0]], "relaxed_in": "r²SCAN", "starting_structure": "a calculated one from the Alexandria database"}, "values": {"log_moment_slope_with_log_volume": 4.98, "hydrostatic_bulk_modulus_GPa": 96.9}, "ground_state": {"method": "r²SCAN", "program": "dft", "energy_above_hull_meV_per_atom": 105, "magnetic_order": "antiferromagnetic"}, "notes_on_the_results": {"notes": ["With 2% less and more volume (steps of 0.02 in ln V), and the shape and atoms relaxed, in the same magnetic order, the pressure changes by +2.04 and −1.84 GPa, which is a bulk modulus of 96.9 GPa. Each 1% of volume changes a by 0.38%, b by 0.31% and c by 0.40%, and the angles too.", "The integral of the spin density's size, which is 0.30 μB per atom, changes by −10.07% when squeezed and by +9.85% when stretched, so d ln m/d ln V is 4.98."]}, "run_times": {"this_property": ["r²SCAN relaxation in a fixed cell, 7 runs (14 atoms, 432 k-points, spin-polarised): from 72 s (2 steps) to 2.2 min (5 steps) on 16 vCPUs (Intel Xeon), summing to 12 min."]}}